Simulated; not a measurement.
{"material": "HfO2 with La on 12.5% of the cation sites and W on 6.25% of the cation sites, stress-free", "wanted": "its permittivity, stiffness and piezoelectric constants", "series": ["Fluorite oxides with 4 La on cation sites and 2 W on cation sites, in a cell of 32 formula units, stress-free: the host changes", "HfO2 with 4 X on cation sites and 2 W on cation sites, in a cell of 32 formula units, stress-free: the element X changes", "HfO2 with 2n La on cation sites and n W on cation sites, in a cell of 32 formula units, stress-free: the number n changes"], "method": "Plane-wave PAW DFT in our DFT code, at 0 K, in a neutral periodic cell of 32 formula units, Hf26La4W2O64, with a smooth cutoff centred at 570 eV (510 in HSE06). Structures were searched with the learned potential PET-MAD, and relaxed on the forces of r²SCAN+rVV10. The cations are in one fixed quasi-random arrangement. The search for the tetragonal phase leans against forms in which Hf and Zr lose their eighth bond, so such a form can lie lower. The cell's edges are relaxed and its angles held, but for the monoclinic one. Values in r²SCAN, PBEsol, LDA and HSE06 are each relaxed again in that functional, on its own lattice. Gaps are between the last filled and the first empty level on four k-points that include Γ, after a search for lower electronic states. Optical permittivities and Born charges are by perturbation theory, on k-points that our DFT code refines. The ions' harmonic response, the stiffness and the Berry phases are by finite differences on the k-point (¼, ¼, ¼), and in HSE06 on those four points.", "definitions": "Permittivities are relative and at fixed strain, stiffnesses are at fixed field, and piezoelectric constants are the proper ones. All are those of one domain, with no part from moving walls, hopping defects or a change of phase. Axes 1, 2 and 3 are x, y and z, which lie along or near each cell's a, b and c. In the polar phase a is the long axis, and c points along the polarisation as counted from the fluorite structure. The tetragonal phase has a cell like the fluorite's, and its fourfold axis is that of its largest shift, which is usually a. d33f is along c, with the plane across it clamped. A mean is a third of the trace. The effective polar frequency is that at which one vibration with all the Born charges' strength would give the ions' part of the permittivity. The shifts are means along axis 3, for a field or a strain along it, and linearity is tested only there. Coordinations are Hoppe's effective ones.", "known_errors": ["Mean errors of r²SCAN+rVV10 against measurements at room temperature, with marks that were set beforehand: monoclinic and polar fluorites' static permittivity, 17% on 4 values (mark 25%); bulk yttria-stabilised zirconia's static permittivity, 21% on 4 values (mark 20%) and 44% on 1 change with doping, which misses; doped tetragonal and cubic films' static permittivity, 41% on 6 values (mark 25%), which misses; yttria-stabilised zirconia's optical permittivity, 9% on 1 value (mark 10%).", "For HfO2 and its alloys alone, the sizes were off by these amounts: static permittivity −31 to +145% (8 values).", "For ZrO2 and its alloys alone, the sizes were off by these amounts: static permittivity −11 to +27% (6 values); optical permittivity +9% (1 value).", "Laboratories differ by up to about half on these permittivities. Stiffnesses, piezoelectric constants, strained films and uncompensated vacancies weren't checked against measurements.", "Against denser k-meshes, in one or two doped cells, the semilocal permittivities, stiffnesses and e33 moved by 0.2% at most, and the shears' e by under 2%, but the one k-point splits tetragonal HfO2's two equal principal values by up to 6%.", "In 16 polar cells VASP, along our DFT code's patterns of shifts, differed on average by 2.9% in the ions' part of ε33, 3.7% in e33 and 0.6% in C33.", "In 3 doped hafnias, the standard deviation between two or three quasi-random arrangements was 0 to 2% in the monoclinic phase's mean static permittivity, 1 to 5% in the polar one's, 18 to 39% in the tetragonal one's and 7 to 43% in e33.", "In 5 doped zirconias, the standard deviation between two or three quasi-random arrangements was 0 to 1% in the monoclinic phase's mean static permittivity, 1 to 10% in the polar one's, 2 to 7% in the tetragonal one's and 3 to 32% in e33."], "doubts": ["Some of these results are doubtful; see the notes after them."], "phases": {"polar orthorhombic (Pca2₁)": {"mean_static_permittivity": {"r²SCAN+rVV10": 25.3, "r²SCAN": 27.0, "PBEsol": 27.0, "LDA": 25.5, "HSE06": 26.6}, "static_permittivity_11_22_33": {"r²SCAN+rVV10": [20.7, 29.1, 26.2], "r²SCAN": [21.1, 32.2, 27.6], "PBEsol": [22.1, 31.6, 27.2], "LDA": [21.2, 29.4, 26.0], "HSE06": [20.3, 31.9, 27.5]}, "mean_optical_permittivity": {"r²SCAN+rVV10": 4.81, "r²SCAN": 4.77, "PBEsol": 5.24, "LDA": 5.29, "HSE06": 4.45}, "e33_C_per_m2": {"r²SCAN+rVV10": -1.8, "r²SCAN": -1.87, "PBEsol": -1.66, "LDA": -1.8, "HSE06": -2.03}, "e31_C_per_m2": {"r²SCAN+rVV10": -2.23, "r²SCAN": -2.87, "PBEsol": -2.11, "LDA": -1.65, "HSE06": -3.17}, "e32_C_per_m2": {"r²SCAN+rVV10": -1.37, "r²SCAN": -1.38, "PBEsol": -1.3, "LDA": -1.23, "HSE06": -1.3}, "e15_C_per_m2": {"r²SCAN+rVV10": -0.28, "r²SCAN": -0.4, "PBEsol": -0.25, "LDA": -0.12, "HSE06": -0.46}, "e24_C_per_m2": {"r²SCAN+rVV10": 0.52, "r²SCAN": 0.31, "PBEsol": 0.52, "LDA": 0.71, "HSE06": 0.08}, "d33_pm_per_V": {"r²SCAN+rVV10": -3.6, "r²SCAN": -4.2, "PBEsol": -3.2, "LDA": -4.1, "HSE06": -6.1}, "d31_pm_per_V": {"r²SCAN+rVV10": -6.7, "r²SCAN": -12.7, "PBEsol": -6.4, "LDA": -3.3, "HSE06": -18.2}, "d32_pm_per_V": {"r²SCAN+rVV10": -0.1, "r²SCAN": 1.6, "PBEsol": -0.2, "LDA": -0.4, "HSE06": 4.0}, "d15_pm_per_V": {"r²SCAN+rVV10": -4.0, "r²SCAN": -7.7, "PBEsol": -3.9, "LDA": -1.3, "HSE06": -10.9}, "d24_pm_per_V": {"r²SCAN+rVV10": 6.4, "r²SCAN": 3.0, "PBEsol": 6.9, "LDA": 9.3, "HSE06": -2.0}, "d33f_pm_per_V": {"r²SCAN+rVV10": -5.42, "r²SCAN": -5.96, "PBEsol": -5.13, "LDA": -5.35, "HSE06": -6.83}, "C11_C22_C33_GPa": {"r²SCAN+rVV10": [288, 345, 346], "r²SCAN": [237, 338, 335], "PBEsol": [278, 331, 336], "LDA": [325, 354, 352], "HSE06": [213, 342, 332]}, "C23_C13_C12_GPa": {"r²SCAN+rVV10": [128, 94, 122], "r²SCAN": [124, 70, 107], "PBEsol": [126, 95, 119], "LDA": [137, 116, 139], "HSE06": [123, 53, 102]}, "C44_C55_C66_GPa": {"r²SCAN+rVV10": [79, 67, 99], "r²SCAN": [75, 57, 92], "PBEsol": [73, 62, 93], "LDA": [78, 71, 104], "HSE06": [75, 52, 90]}, "Hill_bulk_and_shear_moduli_GPa": {"r²SCAN+rVV10": [183, 89], "r²SCAN": [162, 82], "PBEsol": [179, 84], "LDA": [201, 91], "HSE06": [149, 79]}, "gap_eV": {"r²SCAN+rVV10": 2.78, "r²SCAN": 2.82, "PBEsol": 2.43, "LDA": 2.38, "HSE06": 4.0}, "lattice_constants_A": {"r²SCAN+rVV10": [5.321, 5.103, 5.122], "r²SCAN": [5.348, 5.115, 5.139], "PBEsol": [5.312, 5.099, 5.12], "LDA": [5.256, 5.057, 5.076], "HSE06": [5.351, 5.115, 5.139]}, "what_explains_them_in_r²SCAN+rVV10": {"volume_per_cation_site_A3": 34.77, "density_g_per_cm3": 9.833, "by_element": {"La": {"coordination": 6.8, "bond_A": 2.38, "bader_charge_e": 2.15, "mean_born_charge_e": 4.35, "shift_against_O_pm_per_MV_per_cm": 1.26, "shift_against_O_pm_per_percent_of_strain": -2.43}, "Hf": {"coordination": 6.5, "bond_A": 2.13, "bader_charge_e": 2.72, "mean_born_charge_e": 5.24, "shift_against_O_pm_per_MV_per_cm": 0.9, "shift_against_O_pm_per_percent_of_strain": -1.12}, "W": {"coordination": 5.3, "bond_A": 1.914, "bader_charge_e": 3.11, "mean_born_charge_e": 6.43, "shift_against_O_pm_per_MV_per_cm": 0.73, "shift_against_O_pm_per_percent_of_strain": -1.19}, "O": {"coordination": 3.1, "bond_A": 2.118, "bader_charge_e": -1.34, "mean_born_charge_e": -2.6}}, "largest_shear_stress_that_the_held_shape_leaves_GPa": 0.7, "anions'_mean_polar_shift_A": 0.257, "effective_polar_frequency_per_cm": 274, "ions'_part_of_the_permittivity_33": {"linear": 21.4, "between fields of ±1 MV/cm": 21.5}, "with_the_ions_clamped": {"e33_C_per_m2": 0.57, "C33_GPa": 429}, "ions'_part_of_e33_C_per_m2": {"linear": -2.37, "between strains of ±0.5%": -2.37}}}, "tetragonal (P4₂/nmc)": {"mean_static_permittivity": {"r²SCAN+rVV10": 34.4, "r²SCAN": 35.6, "PBEsol": 33.2, "LDA": 35.9, "HSE06": 35.9}, "static_permittivity's_principal_values": {"r²SCAN+rVV10": [23.3, 34.6, 45.3], "r²SCAN": [22.7, 39.5, 44.6], "PBEsol": [24.0, 34.8, 40.8], "LDA": [23.9, 37.7, 46.0], "HSE06": [21.8, 40.7, 45.3]}, "mean_optical_permittivity": {"r²SCAN+rVV10": 4.76, "r²SCAN": 4.72, "PBEsol": 5.18, "LDA": 5.25, "HSE06": 4.42}, "Hill_bulk_and_shear_moduli_GPa": {"r²SCAN+rVV10": [188, 39]}, "gap_eV": {"r²SCAN+rVV10": 3.37, "r²SCAN": 3.42, "PBEsol": 2.96, "LDA": 2.86, "HSE06": 4.62}, "lattice_constants_A": {"r²SCAN+rVV10": [5.309, 5.141, 5.123], "r²SCAN": [5.341, 5.15, 5.136], "PBEsol": [5.295, 5.138, 5.121], "LDA": [5.209, 5.101, 5.077], "HSE06": [5.342, 5.146, 5.135]}, "share_of_Hf_and_Zr_with_eight_bonds_of_those_that_vacancies_allow": {"r²SCAN+rVV10": 0.35, "r²SCAN": 0.35, "PBEsol": 0.35, "LDA": 0.46, "HSE06": 0.31}, "what_explains_them_in_r²SCAN+rVV10": {"volume_per_cation_site_A3": 34.96, "density_g_per_cm3": 9.779, "by_element": {"La": {"coordination": 7.6, "bond_A": 2.423, "bader_charge_e": 2.16, "mean_born_charge_e": 4.28, "shift_against_O_pm_per_MV_per_cm": 1.24}, "Hf": {"coordination": 6.4, "bond_A": 2.128, "bader_charge_e": 2.73, "mean_born_charge_e": 5.25, "shift_against_O_pm_per_MV_per_cm": 1.34}, "W": {"coordination": 5.0, "bond_A": 1.872, "bader_charge_e": 3.13, "mean_born_charge_e": 6.59, "shift_against_O_pm_per_MV_per_cm": 1.14}, "O": {"coordination": 3.0, "bond_A": 2.112, "bader_charge_e": -1.34, "mean_born_charge_e": -2.61}}, "largest_shear_stress_that_the_held_shape_leaves_GPa": 1.5, "anions'_mean_tetragonal_shift_along_a_b_c_A": [0.31, 0.05, 0.03], "effective_polar_frequency_per_cm": 227, "ions'_part_of_the_permittivity_33": {"linear": 29.8, "between fields of ±1 MV/cm": 30.7}}}, "monoclinic (P2₁/c)": {"mean_static_permittivity": {"r²SCAN+rVV10": 26.7, "r²SCAN": 25.3, "PBEsol": 26.8, "LDA": 24.7, "HSE06": 24.4}, "static_permittivity's_principal_values": {"r²SCAN+rVV10": [17.8, 27.8, 34.4], "r²SCAN": [18.1, 27.7, 30.2], "PBEsol": [18.8, 29.1, 32.4], "LDA": [18.2, 26.1, 29.7], "HSE06": [17.7, 26.6, 28.8]}, "mean_optical_permittivity": {"r²SCAN+rVV10": 4.64, "r²SCAN": 4.6, "PBEsol": 5.04, "LDA": 5.1, "HSE06": 4.29}, "Hill_bulk_and_shear_moduli_GPa": {"r²SCAN+rVV10": [162, 67]}, "gap_eV": {"r²SCAN+rVV10": 3.1, "r²SCAN": 3.13, "PBEsol": 2.76, "LDA": 2.63, "HSE06": 4.32}, "lattice_constants_A": {"r²SCAN+rVV10": [5.467, 5.196, 5.129], "r²SCAN": [5.497, 5.213, 5.141], "PBEsol": [5.447, 5.193, 5.148], "LDA": [5.373, 5.148, 5.115], "HSE06": [5.499, 5.217, 5.142]}, "what_explains_them_in_r²SCAN+rVV10": {"angles_deg": [90.0, 90.0, 96.4], "volume_per_cation_site_A3": 36.2, "density_g_per_cm3": 9.443, "by_element": {"La": {"coordination": 6.8, "bond_A": 2.395, "bader_charge_e": 2.16, "mean_born_charge_e": 4.29, "shift_against_O_pm_per_MV_per_cm": 1.15}, "Hf": {"coordination": 6.1, "bond_A": 2.109, "bader_charge_e": 2.72, "mean_born_charge_e": 5.23, "shift_against_O_pm_per_MV_per_cm": 1.03}, "W": {"coordination": 5.6, "bond_A": 1.906, "bader_charge_e": 3.16, "mean_born_charge_e": 7.12, "shift_against_O_pm_per_MV_per_cm": 0.91}, "O": {"coordination": 2.9, "bond_A": 2.098, "bader_charge_e": -1.34, "mean_born_charge_e": -2.61}}, "largest_shear_stress_that_the_held_shape_leaves_GPa": 1.2, "effective_polar_frequency_per_cm": 264, "ions'_part_of_the_permittivity_33": {"linear": 23.9, "between fields of ±1 MV/cm": 23.9}}}}, "changes": {"from": "HfO2, stress-free", "the polar phase's mean static permittivity": {"r²SCAN+rVV10": 4.4, "r²SCAN": 5.4, "PBEsol": 4.7, "LDA": 4.4, "HSE06": 5.8, "methods_agree_on_the_sign": "yes"}, "the polar phase's e33, in C/m²": {"r²SCAN+rVV10": -0.4, "r²SCAN": -0.6, "PBEsol": -0.32, "LDA": -0.33, "HSE06": -0.73, "methods_agree_on_the_sign": "yes"}, "the polar phase's d33 with its plane clamped, in pm/V": {"r²SCAN+rVV10": -2.0, "r²SCAN": -2.86, "PBEsol": -1.71, "LDA": -1.71, "HSE06": -3.72, "methods_agree_on_the_sign": "yes"}, "the tetragonal phase's mean static permittivity": {"r²SCAN+rVV10": -45.2, "r²SCAN": -86.5, "PBEsol": -52.2, "LDA": -20.3, "HSE06": -45.4, "methods_agree_on_the_sign": "yes"}, "the monoclinic phase's mean static permittivity": {"r²SCAN+rVV10": 9.4, "r²SCAN": 7.7, "PBEsol": 8.6, "LDA": 7.2, "HSE06": 7.4, "methods_agree_on_the_sign": "yes"}}, "r²SCAN+rVV10_structure_of_the_polar_phase": {"cell_A": [[10.642, 0.0, 0.0], [0.0, 10.205, 0.0], [0.0, 0.0, 10.244]], "fractional_positions": {"La": "0.9889 0.0007 0.0058; 0.4976 0.5006 0.4895; 0.5070 0.2461 0.2463; 0.2607 0.4974 0.7495", "Hf": "0.9872 0.9900 0.4962; 0.0143 0.7588 0.7489; 0.0099 0.7531 0.2499; 0.9836 0.4928 0.0031; 0.9855 0.4831 0.5005; 0.0214 0.2549 0.7426; 0.0195 0.2580 0.2544; 0.7743 0.9983 0.7431; 0.7652 0.9888 0.2535; 0.7379 0.7571 0.0085; 0.7383 0.7615 0.5006; 0.7692 0.4852 0.2530; 0.7280 0.2581 0.9966; 0.7392 0.2535 0.5006; 0.4747 0.9928 0.9984; 0.4894 0.9958 0.5031; 0.5142 0.7611 0.2459; 0.4871 0.4936 0.0073; 0.5138 0.2555 0.7543; 0.2609 0.9938 0.7490; 0.2649 0.9830 0.2574; 0.2289 0.7594 0.9998; 0.2221 0.7520 0.4906; 0.2609 0.4925 0.2463; 0.2353 0.2657 0.0033; 0.2390 0.2530 0.5004", "W": "0.7673 0.4904 0.7549; 0.5138 0.7732 0.7471", "O": "0.8541 0.8491 0.8663; 0.8875 0.8556 0.6201; 0.8632 0.8554 0.3776; 0.8700 0.8432 0.1333; 0.9287 0.5795 0.8118; 0.8066 0.5849 0.5892; 0.9229 0.5926 0.3336; 0.8190 0.5917 0.0747; 0.8493 0.3681 0.8715; 0.8874 0.3586 0.6306; 0.8738 0.3492 0.3788; 0.8877 0.3593 0.1262; 0.9253 0.1028 0.8097; 0.8249 0.0886 0.5697; 0.9380 0.0860 0.3186; 0.8031 0.1062 0.0906; 0.6034 0.8706 0.8722; 0.6386 0.9014 0.6308; 0.6143 0.8800 0.3826; 0.6305 0.9009 0.1235; 0.6987 0.6365 0.8249; 0.5768 0.6813 0.6068; 0.6728 0.6456 0.3410; 0.5745 0.6623 0.0729; 0.6174 0.4051 0.8677; 0.6560 0.3884 0.6404; 0.6441 0.3831 0.3722; 0.6375 0.4003 0.1154; 0.6832 0.1559 0.8167; 0.5691 0.1622 0.5716; 0.6865 0.1350 0.3461; 0.5641 0.1616 0.0368; 0.3606 0.8589 0.8758; 0.3998 0.8600 0.6408; 0.3609 0.8408 0.3822; 0.3847 0.8577 0.1274; 0.4565 0.6274 0.8256; 0.3230 0.6130 0.5654; 0.4265 0.5925 0.2844; 0.3177 0.5948 0.0483; 0.3838 0.3535 0.8815; 0.3851 0.3334 0.6240; 0.3470 0.3636 0.3737; 0.3711 0.3700 0.1182; 0.4313 0.0851 0.8170; 0.3182 0.0791 0.5689; 0.4300 0.0612 0.3302; 0.3230 0.0958 0.0813; 0.1208 0.8943 0.8628; 0.1374 0.8842 0.6216; 0.1091 0.8890 0.3726; 0.1418 0.8801 0.1349; 0.1580 0.6635 0.8413; 0.0638 0.6475 0.5798; 0.1704 0.6526 0.3234; 0.0605 0.6591 0.0771; 0.1001 0.3776 0.8825; 0.1279 0.3797 0.6137; 0.1119 0.3925 0.3727; 0.1315 0.4080 0.1228; 0.1851 0.1573 0.8276; 0.0746 0.1460 0.5776; 0.1852 0.1518 0.3287; 0.0849 0.1762 0.0886"}}, "notes_on_the_results": {"doubts": ["In every method the tetragonal cell has distorted with the cell's own period, and only 31 to 46% of the Hf and Zr that could have eight bonds keep them. That can halve its permittivity.", "In every method the monoclinic cell lies 31 to 38% of the way from the pure phase to the tetragonal phase, so its permittivity can be far from an undistorted one's."]}, "run_times": ["one phase's search with PET-MAD, and its r²SCAN+rVV10 relaxations in our DFT code, 6 runs (96 atoms): 216 to 826 s each on 8 vCPUs (AMD EPYC, AMD EPYC 9755, Intel Xeon).", "r²SCAN+rVV10 relaxations and responses to fields and strains, for 3 phases, in our DFT code (96 atoms): 8,373 s on 16 vCPUs (Intel Xeon Platinum 8488C).", "the phases relaxed again in r²SCAN, in our DFT code, with steps from PET-MAD (96 atoms): 293 s on 8 vCPUs (AMD EPYC).", "r²SCAN relaxations and responses to fields and strains, for 3 phases, in our DFT code (96 atoms): 2,199 s on 16 vCPUs (AMD EPYC).", "the phases relaxed again in PBEsol, in our DFT code, with steps from PET-MAD (96 atoms): 526 s on 8 vCPUs (Intel Xeon).", "PBEsol relaxations and responses to fields and strains, for 3 phases, in our DFT code (96 atoms): 2,112 s on 16 vCPUs (Intel Xeon 6975P-C).", "the phases relaxed again in LDA, in our DFT code, with steps from PET-MAD (96 atoms): 338 s on 8 vCPUs (Intel Xeon).", "LDA relaxations and responses to fields and strains, for 3 phases, in our DFT code (96 atoms): 2,217 s on 16 vCPUs (AMD EPYC 9755).", "HSE06 relaxations and responses to fields and strains, for 3 phases, in our DFT code (96 atoms): 31,551 s on 16 vCPUs (Intel Xeon 6975P-C)."]}